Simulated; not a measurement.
{"formula": "NaLi2VSe4", "space_group": "I-42m", "property": "electric field gradients and quadrupole couplings", "method": {"name": "r²SCAN+rVV10", "program": "dft", "known_error": "In our tests on 74 crystals, 83 quadrupole couplings of various elements lay typically 10% from the measured ones, and within 25% four times in five, though small ones can be far off."}, "notes": ["The gradients are for atoms at rest. Vzz is the tensor's principal value of largest size. A coupling is the size of eQVzz/h, for the isotope's tabulated quadrupole moment Q (Stone, IAEA, INDC(NDS)-0833, 2021).", "The remaining notes are on the crystal's structure and ground state.", "The gap in r²SCAN+rVV10 is typically 20 to 30% too narrow, by our tests."], "values": {"sites": {"Na": {"Vzz_1e21_V_per_m2": 0.75, "asymmetry": 0.0, "Vzz_axis": "along c", "isotope": "23Na", "quadrupole_coupling_size_MHz": 1.89, "highest_NQR_line_MHz": 0.946}, "Li": {"Vzz_1e21_V_per_m2": 0.072, "asymmetry": 0.0, "isotope": "7Li", "quadrupole_coupling_size_MHz": 0.07, "highest_NQR_line_MHz": 0.035}, "V": {"Vzz_1e21_V_per_m2": 0.1, "asymmetry": 0.0, "isotope": "51V", "quadrupole_coupling_size_MHz": 0.125, "highest_NQR_line_MHz": 0.027}, "Se": {"Vzz_1e21_V_per_m2": 5.35, "asymmetry": 0.37}}}, "structure": {"cell": {"a": 6.39, "c": 9.657}, "sites": [["Na", "2a", 0, 0, 0], ["Li", "4d", 0, 0.5, 0.25], ["V", "2b", 0, 0, 0.5], ["Se", "8i", 0.2075, 0.2075, 0.3666]], "relaxed_in": "r²SCAN+rVV10", "starting_structure": "a calculated one from the Alexandria database"}, "ground_state": {"method": "r²SCAN+rVV10", "program": "dft", "energy_above_hull_meV_per_atom": 62, "magnetic_order": "none"}, "run_times": {"this_property": ["r²SCAN+rVV10 single point with electric field gradients (8 atoms, 200 k-points): 26 s on 4 vCPUs (Intel Xeon)."]}}